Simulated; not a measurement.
{"material": "amorphous Zr₆₄Y₃₆ oxide", "nominal_atomic_percent": {"O": 64.54, "Y": 12.77, "Zr": 22.7}, "how_its_cells_were_made": "The learned potential PET-MAD-S 1.6 cooled 6 melts of about 100 atoms (starting temperature 3800 to 4500 K) at 92 to 290 K/ps, with its pressure corrected to DFT's, to 45% of their starting temperature, and then to 300 K in a few ps. VASP, in r²SCAN+rVV10 without spin, then relaxed each glass's atoms and volume at 0 K. Springs kept the hot anions from pairing. So fast a quench leaves more disorder than a real glass has, and the composition may really crystallise or unmix.", "cell": "Number 1 of 6. One cell's values scatter about the glass's.", "atoms_in_the_cell": {"O": 62, "Y": 12, "Zr": 22}, "structure": {"method": "A learned potential's quench, last relaxed in r²SCAN+rVV10 by our DFT code.", "cubic_cell_side_angstrom": 10.703, "positions_angstrom": {"O": [[1.85, 2.56, 1.67], [8.64, 4.64, 1.43], [4.2, 1.5, 9.65], [9.98, 4.91, 9.73], [1.36, 9.6, 8.84], [4.41, 0.39, 5.12], [7.04, 1.27, 9.67], [3.35, 9.79, 10.63], [8.78, 0.54, 3.86], [2.49, 0.92, 7.59], [6.43, 2.35, 3.91], [3.34, 7.06, 9.35], [10.63, 10.32, 6.56], [9.87, 2.18, 9.34], [7.13, 2.21, 1.26], [10.36, 2.86, 3.89], [2.57, 6.31, 5.51], [3.33, 9.03, 6.96], [9.27, 10.39, 9.06], [5.84, 5.55, 2.96], [1.47, 4.7, 3.69], [4.44, 3.01, 1.17], [7.62, 10.07, 0.99], [8.27, 4.6, 3.92], [7.92, 7.21, 1.19], [5.31, 7.77, 0.98], [9.53, 7.83, 6.21], [5.21, 2.03, 7.23], [10.37, 6.52, 3.46], [2.09, 10.63, 1.94], [10.25, 10.26, 1.13], [6.27, 4.77, 0.52], [8.34, 8.09, 3.79], [4.71, 4.16, 9.01], [8.49, 7.45, 9.32], [0.72, 4.77, 1.2], [3.45, 6.3, 3.03], [1.85, 3.78, 9.29], [0.42, 2.5, 7.0], [6.03, 7.1, 4.86], [6.25, 6.51, 9.23], [5.75, 4.24, 5.79], [1.39, 1.11, 10.19], [5.56, 9.71, 8.44], [2.98, 8.71, 4.27], [4.0, 3.77, 3.88], [1.78, 1.59, 4.55], [8.28, 2.24, 6.89], [3.08, 3.46, 6.32], [0.2, 9.47, 3.92], [0.99, 6.71, 8.01], [5.73, 9.17, 3.35], [3.13, 5.33, 0.56], [7.99, 5.49, 6.92], [7.41, 4.02, 9.08], [0.11, 7.9, 10.55], [7.32, 9.99, 5.95], [10.27, 4.77, 5.79], [4.68, 6.31, 6.93], [9.87, 2.15, 1.28], [1.63, 8.02, 1.84], [4.71, 0.37, 1.85]], "Y": [[6.95, 0.72, 7.62], [6.66, 0.42, 2.72], [1.32, 6.08, 10.15], [9.79, 8.24, 2.0], [10.16, 8.33, 8.33], [0.29, 0.92, 2.84], [6.88, 8.66, 10.1], [9.46, 3.87, 7.82], [3.76, 9.1, 2.19], [5.32, 9.07, 5.61], [8.44, 2.51, 4.86], [2.12, 10.37, 5.44]], "Zr": [[3.28, 1.27, 0.86], [6.61, 7.44, 2.82], [4.74, 6.17, 10.55], [3.27, 2.83, 8.23], [0.47, 3.04, 10.7], [8.14, 5.66, 10.34], [2.83, 7.11, 7.37], [6.14, 5.04, 7.65], [9.23, 9.59, 5.13], [6.9, 3.97, 2.38], [8.74, 0.86, 0.09], [1.25, 9.57, 0.23], [10.2, 4.57, 2.8], [4.72, 2.38, 5.25], [8.92, 6.18, 5.3], [4.56, 5.64, 4.83], [3.61, 10.24, 8.7], [0.34, 0.8, 8.23], [2.93, 4.25, 2.21], [1.77, 7.08, 3.73], [5.92, 2.85, 10.28], [1.23, 3.36, 5.33]]}}, "density": {"method": "The volume that VASP's r²SCAN+rVV10 gave after the learned potential's quench.", "known_error": "It was 4% from the measured density (root mean square) in 45 oxide glasses and dense films.", "g_per_cm3": 5.51}, "thermal_conductivity": {"method": "Calculated by the harmonic theory of Allen and Feldman, in r²SCAN+rVV10 without spin, by our plane-wave PAW DFT code. That relaxed the cell's atoms again at its volume, to 0.003 eV/Å, and found its force constants by perturbation theory, at 500 eV and Γ. They were interpolated to 4×4×4 wavevectors, with the long-ranged forces of the Born charges. A mode's diffusivity sums its couplings to the others by the heat flux, and we gave that sum's delta function a Gaussian's standard deviation of 1.1 meV, which is four spacings of the lower half of the modes. The modes have Bose–Einstein statistics, and the structure is frozen at every temperature. Anharmonicity, the long free paths of sound waves, any electrons' heat and a film's interfaces are left out.", "known_error": "It usually reads low, and it failed its check on films. For about 55 bulk oxide glasses at room temperature, it gave a median 0.8 of the measured value, and 0.65 to 1.1 for eight in ten. About a quarter of those were measured as diffusivities, which we multiplied by our own heat capacities. For 19 oxide and nitride films the median was 0.8 too, but that range was 0.5 to 1.6, and it predicted the changes between one laboratory's films no better than assuming none. In–Zn and In–Ga–Zn oxides read 0.45 to 0.75, and no oxide of Hf or Zr could be checked. Other temperatures are nearly unchecked, and the cold values can be much lower still, as Si₃N₄'s was at 100 K.", "cautions": ["Some of these results are doubtful; see the notes after them."], "at_300_k_w_per_m_k": 1.05, "along_x_y_and_z_at_300_k_w_per_m_k": [1.07, 0.966, 1.11], "by_temperature_w_per_m_k": {"100 K": 0.533, "150 K": 0.743, "200 K": 0.886, "250 K": 0.982, "300 K": 1.05, "400 K": 1.13, "500 K": 1.17, "600 K": 1.19}, "notes_on_the_results": {"cautions": ["In this cell, some interpolated modes away from Γ are imaginary, and are left out."]}}, "dielectric_response": {"method": "Perturbation theory in r²SCAN+rVV10 by our DFT code, on a shifted 2×2×2 mesh, with the ions' part from the harmonic modes at Γ. One soft mode can dominate that part in a cell.", "known_error": "These weren't themselves checked against measurements. In 356 oxide cells both constants were a median 2% above those of a method in VASP, whose static constant erred by about 25% against measured oxides. That one was 1.6 to 1.8 times too high for five of nine films with much La or Zr, and only 0.4 to 0.6 of the four highest measured constants, those of Nb₂O₅, SrTa₂O₆, LaLuO₃ and a bismuth borate.", "electronic_dielectric_constant": 4.51, "static_dielectric_constant": 24.2, "mean_born_charges_e": {"O": -2.55, "Y": 3.9, "Zr": 5.07}}, "notes_on_the_results": {"remarks": ["4 of the 6 melts showed Bragg peaks at first, and ended amorphous only when cooled again, faster."]}, "run_times": ["r²SCAN+rVV10 relaxation, perturbation theory with a field and Allen–Feldman sums in our DFT code (96 atoms): 477 s on 16 vCPUs (AMD EPYC)."]}